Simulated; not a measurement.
{"material": "amorphous SiO₂/largely crystalline HfO₂ with an oxide layer of 75% Y and 25% La", "family": "dipole layers between amorphous silica and largely crystalline hafnia", "design": {"dopant": "Y", "codopant": "La", "share": 25}, "added_cations_1e14_per_cm2": {"La": 1.81, "Y": 5.44}, "method": "Learned potentials made this structure. NEP89 quenched the two films, and PET-MAD relaxed them, and then, with every mass set to 25 u, melted the middle of the stack at 5000 K, held it at 3200 K for 4.5 ps, cooled it to 1400 K in 9 ps and then to 100 K, and relaxed it. r²SCAN at 500 eV (PAW, Γ point, dipole correction) then relaxed it for up to 12 steps, towards 0.12 eV/Å. Atoms tagged 0 stayed where the potentials put them, and those tagged 2 moved as one body. The undoped stacks' and crystalline oxides' values were calculated beforehand in the DFT code, with the same PAW files. A threshold shift is the vacuum step of a blank, which is the same stack with a layer of HfO₂, less this stack's.", "check_against_measurements": "This method missed its check: for six elements, differences between mean shifts were 0.32 V off, where 0.25 was allowed and predicting no change gives 0.44. That supports a large change's direction, and not its size. The other quantities are unchecked. Measured with Y alone, in other stacks: −0.14 V for 0.1 nm of its oxide, and −0.22 V for 0.7 nm (Zheng et al., IEEE Transactions on Electron Devices, 2022).", "limits": "There is no silicon channel, gate metal or fixed charge, and the layer was put at the interface by hand. The potentials have no explicit long-range electrostatics. PET-MAD's energies favour large dipoles more than r²SCAN's do, so it probably exaggerates differences between layers. The slab's free faces can set its gap. The melt's height is fixed by an assumed volume for each oxide, which the added thickness mostly repeats.", "note": "This is one small glass. Its step scatters from glass to glass by 0.6 to 1.2 V, depending on the layer, so only the mean of many is a prediction. A state's shares are as the DFT code divides it among the atoms, and another division would give other shares.", "zero_of_the_shifts": "The blank only adds HfO₂ to HfO₂, which should shift nothing, yet its vacuum step lies 0.26 ± 0.05 V from that of the stack with no layer, for an unknown cause. So the zero of these shifts is unsure by about that much, and those from the blank were mostly more negative than the measured ones.", "threshold_shift_of_all_cells_V": {"mean": -0.357, "standard_error": 0.072, "cells": 128, "mean_from_the_stack_with_no_layer": -0.092}, "r2SCAN": {"vacuum_step_hafnia_less_silica_eV": -0.249, "slab_gap_eV": 4.058, "highest_filled_state_shares": {"O": 0.96, "Si": 0.0, "Hf": 0.04, "La": 0.0, "Y": 0.0}, "lowest_empty_state_shares": {"O": 0.55, "Si": 0.13, "Hf": 0.06, "La": 0.14, "Y": 0.11}, "threshold_shift_V": -1.37, "largest_force_left_eV_per_angstrom": 0.095, "dopants": {"La": {"effective_coordination_number": 4.83, "oxygen_bond_angstrom": 2.429, "share_of_its_oxygens_on_Si": 0.67, "share_of_its_oxygens_on_Hf": 0.5}, "Y": {"effective_coordination_number": 5.16, "oxygen_bond_angstrom": 2.271, "share_of_its_oxygens_on_Si": 0.63, "share_of_its_oxygens_on_Hf": 0.56}}, "Si_O_Si_bridges": 37, "oxygens_on_one_Si": 22, "O_O_bonds": 0}, "structure_from_the_learned_potentials": {"cell_angstrom": [10.5, 10.5, 30.0], "elements": "O O O O O O Si Si O Si Si O Si Si O O O Si O O O O O Si O Si O O O O O O Si O O Si Si Si O Si O O O O Si O O O Si O O Si Si Si O Si O O O Si O Si O O O Si O O O Si O O O Hf O Hf O O Hf O O O O O Hf Hf O O O O O O Hf O Hf O O O O Hf O O O O O O Hf Hf Hf Hf O O Hf O O O Hf Hf O O O Hf O O O Hf Hf Hf O Hf O O O Hf Hf O O Hf O O O O O Hf O La O Y O Y Y O O O Y Y O O La O Y O O O", "tags": "01001011010111000000111110000110010111011001010100001110001000111111111121122112221212221211211211112221111212112222212221212222212112111211211111111111111111111111", "positions_angstrom": [[6.141, 8.973, 7.746], [0.371, 4.243, 17.945], [9.391, 1.949, 9.506], [10.166, 5.298, 6.7], [0.931, 7.866, 10.395], [6.963, 2.756, 8.858], [8.344, 3.201, 9.605], [2.258, 9.062, 17.524], [1.742, 6.793, 5.928], [4.792, 8.73, 10.827], [8.683, 5.002, 7.306], [8.955, 0.416, 11.531], [7.037, 4.033, 12.302], [1.05, 0.706, 16.172], [5.403, 3.307, 6.901], [3.148, 7.397, 8.105], [1.824, 9.548, 8.429], [3.17, 6.574, 6.7], [3.683, 3.306, 8.878], [4.172, 9.455, 9.495], [3.951, 9.314, 12.061], [5.248, 0.226, 14.024], [9.009, 7.83, 11.509], [2.924, 3.186, 10.375], [4.618, 7.106, 10.684], [0.199, 6.823, 6.45], [8.494, 9.266, 7.022], [4.538, 7.1, 5.972], [6.724, 8.22, 5.451], [3.902, 2.767, 11.589], [0.708, 6.379, 12.479], [7.877, 6.436, 7.085], [0.592, 8.653, 9.016], [2.289, 4.676, 10.904], [10.077, 9.801, 9.499], [9.027, 0.414, 9.939], [0.092, 7.726, 11.765], [3.828, 9.926, 13.572], [7.638, 0.006, 9.26], [7.384, 7.692, 11.601], [3.408, 8.734, 14.571], [3.407, 5.007, 6.952], [8.854, 4.558, 8.879], [9.12, 6.2, 16.926], [5.357, 8.448, 6.389], [8.063, 4.77, 13.394], [4.016, 9.436, 6.731], [9.246, 1.919, 13.677], [8.147, 7.855, 6.24], [7.968, 3.675, 6.62], [6.979, 1.038, 6.913], [7.304, 10.127, 7.734], [1.677, 4.975, 12.384], [5.679, 5.928, 10.281], [8.426, 9.715, 14.18], [4.506, 4.257, 7.867], [0.11, 7.644, 7.852], [5.345, 5.358, 8.781], [7.123, 6.668, 10.344], [3.329, 9.028, 8.179], [9.567, 7.525, 5.472], [6.842, 2.643, 7.248], [8.055, 3.425, 11.179], [9.908, 7.796, 14.937], [2.671, 5.191, 13.632], [9.954, 9.244, 14.216], [1.704, 2.127, 10.388], [2.803, 0.709, 13.463], [6.402, 9.008, 11.209], [9.881, 4.775, 16.806], [0.358, 8.983, 12.815], [0.434, 10.368, 14.894], [10.291, 3.602, 24.548], [5.048, 9.01, 20.421], [10.28, 9.688, 20.875], [10.29, 10.292, 23.022], [5.04, 9.174, 22.735], [6.838, 5.037, 20.938], [5.206, 3.971, 20.309], [5.039, 6.452, 22.536], [5.04, 3.922, 22.726], [6.788, 3.603, 24.545], [10.214, 4.584, 20.848], [8.54, 9.177, 22.729], [6.808, 1.136, 19.259], [6.79, 5.041, 23.016], [10.292, 6.408, 24.487], [10.288, 1.159, 24.499], [1.457, 9.268, 18.962], [1.539, 9.172, 22.73], [5.266, 5.465, 18.799], [3.281, 4.474, 20.843], [1.539, 7.7, 24.119], [3.203, 9.74, 20.969], [9.62, 3.706, 14.179], [8.541, 3.927, 22.733], [7.331, 8.158, 16.8], [1.217, 8.158, 16.697], [5.36, 2.67, 18.783], [3.418, 6.264, 18.449], [5.047, 1.201, 22.538], [8.54, 6.454, 22.533], [3.287, 8.848, 24.549], [6.821, 10.102, 20.926], [8.989, 7.314, 19.186], [7.836, 4.448, 18.609], [2.362, 3.964, 16.411], [1.54, 2.453, 24.124], [7.221, 6.366, 18.282], [5.039, 7.701, 24.122], [1.652, 6.394, 19.485], [10.475, 0.387, 17.361], [10.292, 5.039, 23.016], [3.29, 6.405, 24.491], [1.544, 6.449, 22.533], [10.288, 8.849, 24.546], [3.29, 10.286, 23.021], [8.36, 8.693, 20.461], [6.789, 6.409, 24.49], [6.79, 8.85, 24.548], [8.541, 1.207, 22.538], [10.391, 0.682, 19.383], [1.542, 3.92, 22.729], [1.117, 2.167, 19.722], [3.291, 3.6, 24.546], [3.291, 5.038, 23.016], [8.539, 7.704, 24.118], [5.041, 2.455, 24.12], [3.292, 1.158, 24.49], [8.389, 3.744, 20.416], [1.536, 1.2, 22.541], [8.531, 9.942, 18.919], [3.738, 7.454, 20.196], [6.79, 10.292, 23.023], [1.435, 4.131, 19.839], [2.902, 4.182, 18.299], [6.518, 5.634, 16.448], [8.54, 2.454, 24.125], [8.823, 3.746, 16.063], [8.823, 1.938, 19.508], [6.794, 1.16, 24.498], [2.893, 5.933, 16.452], [5.295, 10.242, 18.884], [1.899, 8.164, 20.661], [0.657, 3.73, 12.793], [5.591, 9.814, 16.625], [2.453, 0.012, 16.755], [7.719, 6.752, 15.018], [3.682, 8.294, 17.662], [7.464, 0.741, 13.061], [1.916, 7.031, 14.854], [4.141, 3.27, 15.748], [6.747, 1.231, 17.161], [5.858, 4.839, 11.513], [9.568, 8.449, 17.377], [6.186, 3.492, 16.953], [6.561, 7.762, 19.769], [6.96, 7.286, 13.08], [0.811, 1.285, 12.204], [0.47, 4.91, 15.485], [4.233, 2.456, 13.629], [1.302, 2.242, 15.779], [6.399, 2.791, 13.15], [6.721, 2.547, 20.775]]}, "structure_after_r2SCAN": {"cell_angstrom": [10.5, 10.5, 30.0], "elements": "O O O O O O Si Si O Si Si O Si Si O O O Si O O O O O Si O Si O O O O O O Si O O Si Si Si O Si O O O O Si O O O Si O O Si Si Si O Si O O O Si O Si O O O Si O O O Si O O O Hf O Hf O O Hf O O O O O Hf Hf O O O O O O Hf O Hf O O O O Hf O O O O O O Hf Hf Hf Hf O O Hf O O O Hf Hf O O O Hf O O O Hf Hf Hf O Hf O O O Hf Hf O O Hf O O O O O Hf O La O Y O Y Y O O O Y Y O O La O Y O O O", "tags": "01001011010111000000111110000110010111011001010100001110001000111111111121122112221212221211211211112221111212112222212221212222212112111211211111111111111111111111", "positions_angstrom": [[6.141, 8.973, 7.746], [0.426, 4.284, 17.772], [9.391, 1.949, 9.506], [10.166, 5.298, 6.7], [0.967, 7.819, 10.342], [6.963, 2.756, 8.858], [8.344, 3.197, 9.603], [2.296, 9.142, 17.307], [1.742, 6.793, 5.928], [4.843, 8.727, 10.794], [8.683, 5.002, 7.306], [8.949, 0.398, 11.522], [7.034, 4.053, 12.29], [1.091, 0.78, 15.944], [5.403, 3.307, 6.901], [3.148, 7.397, 8.105], [1.824, 9.548, 8.429], [3.17, 6.574, 6.7], [3.683, 3.306, 8.878], [4.172, 9.455, 9.495], [4.018, 9.34, 12.012], [5.276, 0.246, 13.969], [9.047, 7.724, 11.467], [2.902, 3.174, 10.336], [4.634, 7.108, 10.671], [0.199, 6.823, 6.45], [8.494, 9.266, 7.022], [4.538, 7.1, 5.972], [6.724, 8.22, 5.451], [3.885, 2.76, 11.536], [0.815, 6.384, 12.451], [7.877, 6.436, 7.085], [0.592, 8.653, 9.016], [2.293, 4.677, 10.83], [10.077, 9.801, 9.499], [9.024, 0.414, 9.939], [0.133, 7.683, 11.71], [3.865, 9.949, 13.51], [7.638, 0.006, 9.26], [7.411, 7.675, 11.523], [3.457, 8.738, 14.482], [3.407, 5.007, 6.952], [8.854, 4.558, 8.879], [9.167, 6.254, 16.779], [5.357, 8.448, 6.389], [8.088, 4.807, 13.322], [4.016, 9.436, 6.731], [9.255, 1.938, 13.624], [8.147, 7.855, 6.24], [7.968, 3.675, 6.62], [6.979, 1.038, 6.913], [7.304, 10.127, 7.734], [1.709, 4.93, 12.324], [5.683, 5.927, 10.272], [8.456, 9.692, 14.081], [4.506, 4.257, 7.867], [0.11, 7.644, 7.852], [5.345, 5.358, 8.781], [7.138, 6.642, 10.278], [3.329, 9.028, 8.179], [9.567, 7.525, 5.472], [6.842, 2.643, 7.248], [8.035, 3.405, 11.17], [9.98, 7.793, 14.766], [2.713, 5.043, 13.577], [9.994, 9.249, 14.078], [1.689, 2.115, 10.328], [2.836, 0.718, 13.39], [6.458, 8.993, 11.1], [9.899, 4.82, 16.675], [0.386, 8.998, 12.669], [0.475, 10.409, 14.683], [10.317, 3.757, 24.285], [5.061, 9.12, 20.198], [10.312, 9.802, 20.64], [10.315, 10.447, 22.759], [5.066, 9.329, 22.472], [6.879, 5.132, 20.67], [5.25, 4.053, 20.061], [5.065, 6.607, 22.273], [5.066, 4.077, 22.463], [6.814, 3.758, 24.282], [10.235, 4.684, 20.614], [8.565, 9.332, 22.466], [6.851, 1.226, 19.006], [6.815, 5.196, 22.753], [10.318, 6.563, 24.224], [10.313, 1.314, 24.236], [1.46, 9.367, 18.719], [1.565, 9.327, 22.468], [5.298, 5.563, 18.594], [3.331, 4.628, 20.595], [1.565, 7.855, 23.856], [3.222, 9.869, 20.707], [9.646, 3.726, 14.093], [8.566, 4.082, 22.47], [7.392, 8.182, 16.657], [1.265, 8.224, 16.486], [5.429, 2.761, 18.528], [3.432, 6.335, 18.295], [5.073, 1.356, 22.275], [8.566, 6.609, 22.27], [3.312, 9.003, 24.287], [6.846, 10.223, 20.675], [9.015, 7.369, 19.039], [7.898, 4.502, 18.4], [2.396, 4.045, 16.246], [1.566, 2.608, 23.861], [7.246, 6.422, 18.129], [5.065, 7.856, 23.859], [1.651, 6.508, 19.275], [10.508, 0.501, 17.119], [10.318, 5.194, 22.753], [3.316, 6.56, 24.228], [1.57, 6.604, 22.27], [10.314, 9.004, 24.283], [3.315, 10.441, 22.758], [8.375, 8.792, 20.248], [6.815, 6.564, 24.227], [6.816, 9.005, 24.285], [8.567, 1.362, 22.275], [10.437, 0.765, 19.134], [1.567, 4.075, 22.466], [1.155, 2.242, 19.517], [3.317, 3.754, 24.284], [3.316, 5.193, 22.754], [8.565, 7.859, 23.855], [5.067, 2.61, 23.857], [3.318, 1.312, 24.228], [8.43, 3.794, 20.202], [1.562, 1.355, 22.278], [8.588, 9.993, 18.681], [3.745, 7.568, 19.992], [6.816, 10.447, 22.76], [1.469, 4.198, 19.671], [2.929, 4.257, 18.128], [6.572, 5.685, 16.264], [8.566, 2.609, 23.862], [8.842, 3.777, 15.95], [8.858, 2.003, 19.27], [6.82, 1.315, 24.236], [2.923, 5.995, 16.287], [5.33, 10.338, 18.65], [1.908, 8.282, 20.443], [0.639, 3.727, 12.666], [5.66, 9.818, 16.433], [2.489, 0.087, 16.53], [7.774, 6.802, 14.889], [3.709, 8.371, 17.489], [7.481, 0.775, 13.066], [1.938, 7.057, 14.708], [4.182, 3.339, 15.639], [6.817, 1.278, 16.91], [5.85, 4.84, 11.496], [9.628, 8.476, 17.234], [6.273, 3.545, 16.704], [6.577, 7.876, 19.554], [6.923, 7.294, 12.98], [0.817, 1.271, 12.166], [0.473, 4.954, 15.336], [4.205, 2.515, 13.584], [1.351, 2.306, 15.502], [6.393, 2.838, 13.169], [6.75, 2.628, 20.536]]}, "run_times": ["melt and quench of 2 cells with the learned potential PET-MAD, 64 runs (164 atoms): 2,254 to 5,238 s each on 4 vCPUs (AMD EPYC, Intel Xeon).", "r²SCAN relaxation, 128 runs (164 atoms): 128 to 759 s each on 16 vCPUs (AMD EPYC, Intel Xeon).", "HSE06 single point, 4 runs (164 atoms): 476 to 512 s each on 16 vCPUs (AMD EPYC)."]}